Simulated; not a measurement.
{"formula": "La2Ir4Ga3Sn", "space_group": "P-4m2", "property": "electric field gradients and quadrupole couplings", "method": {"name": "r²SCAN", "program": "dft", "known_error": "These runs use's own PAW data, which differ from the ground state's."}, "notes": ["The gradients are for atoms at rest. Vzz is the tensor's principal value of largest size. A coupling is the size of eQVzz/h, for the isotope's tabulated quadrupole moment Q (Stone, IAEA, INDC(NDS)-0833, 2021). A site's number counts its element's sites in the structure's order.", "Spin–orbit coupling is left out, which can move the gradients at and beside Ir and Sn. In our tests it moved some heavy elements' by next to nothing, and Bi's in Bi₂Se₃ by over half."], "caution": "Some of these results are doubtful; see the notes after them.", "values": {"sites": {"La": {"Vzz_1e21_V_per_m2": 3.06, "asymmetry": 0.15, "isotope": "139La", "quadrupole_coupling_size_MHz": 15.2, "highest_NQR_line_MHz": 3.26}, "Ir1": {"Vzz_1e21_V_per_m2": 28.4, "asymmetry": 0.0, "Vzz_axis": "along c", "isotope": "191Ir", "quadrupole_coupling_size_MHz": 560, "highest_NQR_line_MHz": 280}, "Ir2": {"Vzz_1e21_V_per_m2": 28.4, "asymmetry": 0.0, "Vzz_axis": "along c", "isotope": "191Ir", "quadrupole_coupling_size_MHz": 561, "highest_NQR_line_MHz": 280}, "Ir3": {"Vzz_1e21_V_per_m2": -13.1, "asymmetry": 0.74, "Vzz_axis": "along c (towards a neighbouring Ga)", "isotope": "191Ir", "quadrupole_coupling_size_MHz": 259, "highest_NQR_line_MHz": 141}, "Ga1": {"Vzz_1e21_V_per_m2": -1.68, "asymmetry": 0.0, "isotope": "69Ga", "quadrupole_coupling_size_MHz": 6.95, "highest_NQR_line_MHz": 3.47}, "Ga2": {"Vzz_1e21_V_per_m2": -4.66, "asymmetry": 0.01, "isotope": "69Ga", "quadrupole_coupling_size_MHz": 19.3, "highest_NQR_line_MHz": 9.63}, "Sn": {"Vzz_1e21_V_per_m2": -5.98, "asymmetry": 0.0}}}, "structure": {"cell": {"a": 4.365, "c": 10.327}, "sites": [["La", "2g", 0, 0.5, 0.2335], ["Ir", "1a", 0, 0, 0], ["Ir", "1b", 0.5, 0.5, 0], ["Ir", "2g", 0, 0.5, 0.6387], ["Ga", "1c", 0.5, 0.5, 0.5], ["Ga", "2g", 0, 0.5, 0.8798], ["Sn", "1d", 0, 0, 0.5]], "relaxed_in": "r²SCAN", "starting_structure": "a calculated one from the Alexandria database"}, "ground_state": {"method": "r²SCAN", "program": "dft", "energy_above_hull_meV_per_atom": 14, "magnetic_order": "none"}, "notes_on_the_results": {"notes": ["By Löwdin's projections in the DFT code, Ir1's d orbitals hold 8.10 electrons, and dxy + dx²−y² − (dxz + dyz)/2 − dz² is −0.20, with z along the axis of Vzz; Ir2's d orbitals hold 8.10 electrons, and dxy + dx²−y² − (dxz + dyz)/2 − dz² is −0.20, with z along the axis of Vzz; Ir3's d orbitals hold 8.21 electrons, and dxy + dx²−y² − (dxz + dyz)/2 − dz² is +0.02, with z along the axis of Vzz. These counts move charge from anions to cations, so they compare only between sites with like neighbours, and to about 0.03 electron. A positive imbalance makes Vzz more positive, but uneven p orbitals, which aren't counted, often outweigh it.", "The gradient at Ir1, Ir2 and Ir3 is less sure than the known error says.", "At La, Ga1, Ga2 and Sn, a coarser mesh of k-points may change the gradient by up to a quarter, or by 0.04 × 10²¹ V/m² where it is small."]}, "run_times": {"this_property": ["r²SCAN single point with electric field gradients (10 atoms, 1,960 k-points): 97 s on 4 vCPUs (Intel Xeon).", "r²SCAN single point with electric field gradients on a coarser k-mesh as a check (10 atoms, 968 k-points): 33 s on 4 vCPUs (Intel Xeon).", "r²SCAN single point (10 atoms, 432 k-points): 40 s on 4 vCPUs (AMD EPYC).", "Together these used 11 vCPU-minutes."]}}